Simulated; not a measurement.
{"formula": "Mg4Pd2PtAg", "space_group": "R-3m", "property": "plasma frequency and Fermi velocity", "method": {"name": "r²SCAN", "program": "The DFT code and BoltzTraP2 26.3.1", "known_error": "In our tests on 28 metals, its plasma frequencies missed the measured ones by 13% in the median and were mostly too high, most of all in the magnets Fe and FeSn, at 1.7 and 2.6 times the measured."}, "notes": ["BoltzTraP2 interpolated the bands from 396 irreducible k-points. The sums over the Fermi surface are at 300 K, without spin–orbit coupling. The plasma frequency is Drude's, unscreened. All electrons are taken to have one mean free path λ, which isn't calculated. Correlations that make electrons heavier are left out."], "values": {"plasma_frequency_eV": 7.0, "rms_fermi_velocity_1e5_m_per_s": 9.76, "resistivity_times_mean_free_path_1e-16_ohm_m2": 10.1, "lowest_plasma_frequency_eV": 6.85, "highest_plasma_frequency_eV": 7.07, "resistivity_times_mean_free_path_along_best_axis_1e-16_ohm_m2": 9.9, "resistivity_times_mean_free_path_along_worst_axis_1e-16_ohm_m2": 10.4}, "structure": {"cell": {"a": 4.503, "c": 22.111}, "sites": [["Mg", "6c", 0, 0, 0.1218], ["Mg", "6c", 0, 0, 0.3719], ["Pd", "6c", 0, 0, 0.2484], ["Pt", "3a", 0, 0, 0], ["Ag", "3b", 0, 0, 0.5]], "relaxed_in": "r²SCAN", "starting_structure": "a calculated one from the Alexandria database"}, "ground_state": {"method": "r²SCAN", "program": "dft", "energy_above_hull_meV_per_atom": 13, "magnetic_order": "none"}, "notes_on_the_results": {"notes": ["The plasma frequency is 7.07 eV in the ab plane and 6.85 along c, with a root mean square of 7.00. On their own k-mesh, these sums have 0.32 states per eV and atom at the Fermi level.", "The resistivity times λ is 9.90 × 10⁻¹⁶ Ω m² in the ab plane and 10.4 along c, with a harmonic mean of 10.1."]}, "run_times": {"this_property": ["r²SCAN single point with band energies, 2 runs (8 atoms, 392 k-points): 12 s (bands at 58 k-points) and 22 s (bands at 169 k-points) on 4 vCPUs (AMD EPYC).", "r²SCAN single point with band energies, 3 runs (8 atoms, 392 k-points): from 11 s (bands at 396 k-points) to 14 s (bands at 320 k-points) on 16 vCPUs (AMD EPYC), summing to 37 s.", "BoltzTraP2, band interpolation and Boltzmann transport, 3 runs (8 atoms, 5 bands): from 11 s (169 irreducible k-points) to 13 s (58 irreducible k-points) on 4 vCPUs (AMD EPYC), summing to 36 s.", "Together these used 15 vCPU-minutes."]}}